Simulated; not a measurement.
{"fragment": "SiICH2CHCH2", "formula": "SiC3H5I", "face": "NiSi(010)", "about": "Part of a network of reactions for the thermal atomic layer deposition of NiSi on itself. The slab was cut from the crystal at rev-vdW-DF2's lattice (a = 5.156, b = 3.364, c = 5.600 Å), and is 6.7 Å thick, with its lowest 40% of atoms held and Ni and Si outermost. In rev-vdW-DF2 its surface energy is 16% above that of the lowest face that was tried, (111), at chemical potentials midway between those of the film's equilibria with its two neighbouring solids. In rev-vdW-DF2's tests of this slab with Cl, CO and an adatom, a finer k-mesh than the energies' moved an energy of adsorption by up to 0.01 eV (0.9%), a wider cell (where the site was the same) by 0.05 eV (3.9%), and more held layers by 0.03 eV (2.3%), where the percentages are of those energies' mean size. Large adsorbates in the wide cell also shift the top atoms sideways, by up to 0.5 Å, which those tests don't cover. ", "method": "Plane-wave PAW DFT. rev-vdW-DF2 made the structures and vibrations, from starts that learned potentials proposed, and r²SCAN+rVV10, optB88-vdW and RPBE are single points on those structures. optB88-vdW is close kin to rev-vdW-DF2, so their agreement shows little, and RPBE has no dispersion, so it binds large fragments too weakly. A star marks what is adsorbed. Each fragment is alone in its cell on a clean face, where a film that grows is crowded and rough. Energies are electronic, with no zero-point energy unless they say so. The slab is Ni40Si40, with its lowest 32 atoms held, in a cell of 1.16 nm² by 22.5 Å, with a dipole correction. Its k-mesh is 2×2 shifted for structures and 3×3 shifted for energies, which are extrapolated from a Gaussian smearing of 0.2 eV. Each energy had a search for lower electronic states. rev-vdW-DF2's also tested for a magnet, and the other methods have spin only where it found one. Free molecules and solids were relaxed in rev-vdW-DF2 too, in cells and meshes of their own, and each method has one cutoff for them and the slab. Atoms count as bonded within 1.22 times the sum of their covalent radii plus 0.1 Å, and hollows of different stacking aren't told apart. Wavenumbers are with the slab held still, so by the reduced mass the stretch of a bond to one of its atoms is too low, by up to about half where that atom is much the lighter.", "search": "The learned potential PET-MAD relaxed 112 starts, which were made by docking it at random sites. It then tried 96 changes to the lowest. Another learned potential relaxed 144 more starts. DFT relaxed 5 of the proposed structures.", "known_errors": ["Against 9 binding energies of H, O and small molecules on Ru, Rh and Ir, derived from measurements, the mean absolute error was 0.33 eV (29% of the mean size) in rev-vdW-DF2, 0.49 (43%) in r²SCAN+rVV10, 0.33 (29%) in optB88-vdW and 0.29 (25%) in RPBE. In rev-vdW-DF2, all of them were too strong. RPBE's error is mostly that of NH₃ and two alkanes, which it binds too weakly or not at all. In rev-vdW-DF2, 7 differences between them of over 0.2 eV (0.61 on average) were 25% off, and 100% had the right sign. So rev-vdW-DF2 missed our pass mark (0.2 eV and 25%, with differences under 50% off and 85% right in sign). Trends between faces are barely tested. No measured case had a halogen, a precursor or a large ligand, or was on Mo or a compound.", "A random 75 early fragments were searched again, about three times as hard and from another seed. In rev-vdW-DF2 that found a state over 0.1 eV lower (3% of a mean formation energy) in 6 of them, by at most 0.8 eV. The larger ones among them had had about 50 to 65 starts on PET-MAD, where later ones have 112."], "first_starts_that_became_something_else_on_PET-MAD": {"SiCH2CHCH2* + I*": 27, "cyclo[CH(CH2)CH2SiI]*": 2, "cyclo[CH(CH2)CH2Si]* + I*": 2, "[I][Si]12[CH2][CH]1[CH2]2*": 1}, "formation_energy_eV": {"reaction": "3 CH4(g) + SiH4(g) + HI(g) → SiICH2CHCH2* + 6 H2(g)", "rev-vdW-DF2": -0.34, "r²SCAN+rVV10": -0.4, "optB88-vdW": -0.24, "RPBE": 1.47, "range": "1.87 eV, 305% of their mean size (0.16 eV without RPBE)", "signs": "differ, but only by RPBE's"}, "in_rev-vdW-DF2": {"bonded": "C to 1 Si (×2); Si to 1 Ni and 2 Si; I to 1 Si", "bonds_to_the_slab_Å": {"C1–Si(s)": [1.96], "C4–Si(s)": [1.95], "Si9–Ni(s)": [2.29], "Si9–Si(s)": [2.38, 2.68], "I10–Si(s)": [2.88]}, "own_bonds_Å": {"C1–C4": 1.55, "C4–C6": 1.54, "C6–Si9": 1.93, "Si9–I10": 2.68}, "bader_charge_e": -1.12, "bader_charges_e": {"C1": -0.6, "C4": -0.59, "C6": -0.62, "Si9": 1.01, "I10": -0.36}, "work_function_eV": {"clean": 5.01, "with_it": 4.55}, "d_band_centre_of_the_bonded_atoms_when_clean_eV": -1.77, "largest_move_of_a_slab_atom_Å": 0.15, "poses_and_their_eV_above_it_on_the_structures_mesh": [["C to 1 Si (×2); Si to 1 Ni and 2 Si; I to 1 Si", 0.0], ["C to 1 Si (×2); Si to 2 Ni and 1 Si", 0.04], ["C to 1 Si (×2); Si to 2 Ni and 1 Si", 0.18], ["C to 1 Si (×2); Si to 1 Ni and 1 Si; I to 1 Si", 0.19]], "structure_Å": "C1 0.00 0.00 1.79; H2 0.97 -0.47 1.99; H3 -0.68 -0.24 2.62; C4 0.12 1.53 1.57; H5 -0.89 1.88 1.26; C6 0.58 2.49 2.68; H7 1.50 2.16 3.18; H8 -0.20 2.68 3.44; Si9 0.95 4.00 1.53; I10 0.82 6.39 2.72; Si(s) -0.80 -0.61 0.10; Si(s) 1.23 1.81 0.00; Si(s) -0.87 4.46 0.06; Ni(s) 2.65 3.61 0.04; Si(s) 1.28 7.05 -0.04"}, "run_times": ["a search for a fragment's poses with the learned potential PET-MAD (90 atoms): 685 s on 16 vCPUs (AMD EPYC).", "relaxations with a learned potential, and not DFT (90 atoms): 29 s on one shared H100.", "rev-vdW-DF2 relaxation of a slab, 6 runs (80 to 90 atoms): 40 to 138 s each on 16 vCPUs (AMD EPYC, Intel Xeon).", "rev-vdW-DF2 single point on a slab, with a search for lower electronic states, 4 runs (80 to 90 atoms): 25 to 522 s each on 16 vCPUs (AMD EPYC, Intel Xeon).", "r²SCAN+rVV10 single point on a slab, with a search for lower electronic states, 2 runs (80 to 90 atoms): 182 to 243 s each on 16 vCPUs (AMD EPYC, Intel Xeon).", "optB88-vdW single point on a slab, with a search for lower electronic states, 2 runs (80 to 90 atoms): 36 to 48 s each on 16 vCPUs (AMD EPYC, Intel Xeon).", "RPBE single point on a slab, with a search for lower electronic states, 2 runs (80 to 90 atoms): 28 to 54 s each on 16 vCPUs (AMD EPYC, Intel Xeon).", "rev-vdW-DF2 force constants of an adsorbate by finite differences in the DFT code, 2 runs (90 atoms): 574 to 625 s each on 16 vCPUs (AMD EPYC, Intel Xeon)."]}